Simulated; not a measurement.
{"formula": "NaLiYb2F8", "space_group": "Cmcm", "property": "a calculation that gave no result", "of": {"calculation": "harmonic phonons", "settings": {"functional": "r2SCAN", "listed": true}}, "method": {"name": "harmonic phonons, for the crystal as relaxed in r²SCAN", "program": "dft"}, "notes": ["The remaining notes are on the crystal's structure and ground state.", "r²SCAN binds trivalent Yb too weakly, by about 0.6 eV for each Yb atom beyond its usual error, and divalent YbCl₂ by 0.4, in our tests against measurement. It also puts Yb's filled 4f levels too high, which narrows the gap of a compound of divalent Yb or closes it.", "Beside the open 4f shell of trivalent Ce, Eu or Yb, the gap in r²SCAN usually opens at the 4f levels, and was 4 to 8 times too narrow in our tests on five oxides.", "With spin–orbit coupling a gap in r²SCAN is usually too narrow, so it needn't be nearer the real one than the gap without.", "r²SCAN can choose the wrong magnetic order, or give one to a crystal that really has none."], "caution": "Some of these results are doubtful; see the notes after them.", "structure": {"cell": {"a": 10.312, "b": 8.193, "c": 6.941}, "sites": [["Na", "4c", 0, 0.3412, 0.25], ["Li", "4a", 0, 0, 0], ["Yb", "8g", 0.1873, 0.7368, 0.25], ["F", "4c", 0, 0.6099, 0.25], ["F", "4c", 0, 0.9141, 0.25], ["F", "8g", 0.2185, 0.4733, 0.25], ["F", "16h", 0.1375, 0.2004, 0.0507]], "relaxed_in": "r²SCAN", "starting_structure": "a measured one from the Crystallography Open Database"}, "ground_state": {"method": "r²SCAN", "program": "dft", "energy_above_hull_meV_per_atom": 15, "magnetic_order": "ferromagnetic", "kind_of_order_is_decided_in_this_method": false}, "notes_on_the_results": {"notes": ["The spectrum isn't settled, since shifts of the atoms by about 0.003 Å changed the energy or the moments by more than harmonic forces allow.", "The remaining notes are on the crystal's structure and ground state.", "The magnetic order is undecided, since the lowest states are too close to rank with confidence."]}, "run_times": {"this_calculation": ["r²SCAN single point, 25 runs (24 atoms, 128 k-points, spin-polarised): 2.5 to 54 min each on 16 vCPUs, summing to 11 h.", "r²SCAN single point, with its SCF unconverged, 3 runs (24 atoms, 128 k-points, spin-polarised): 7.2 to 14 min each on 16 vCPUs, summing to 33 min.", "Together these used 179 vCPU-hours."]}}